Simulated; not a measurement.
{"formula": "MoNi2Pt9", "space_group": "P4/mmm", "property": "magnetic ground state among collinear orders", "method": {"name": "r²SCAN", "program": "dft", "known_error": "On metals of V to Ni other than oxides and halides in our tests, it told rightly whether a magnet has a net moment or is an antiferromagnet in 82 of 96, made strong magnets' net moments 14% too large on average, and gave moments to 13 of 22 that have no magnetic order. Its competing phases and elements may have used any of our builds. Put on one zero, their energies agreed within 0.13 meV per atom in nine of ten, but about one magnetic run in fifty ended in another state."}, "notes": ["The moments are spins alone, and a site's is that within a sphere whose radius is about 0.4 of its atom's shortest bond.", "A label such as Pt1 counts that element's sites, in the structure's order.", "The values with spin–orbit coupling rest on a further run, with no atom moved and the spins started along c. All the others leave it out.", "Moments that are too large can reverse the polarisation's sign, as they do in iron.", "In our tests r²SCAN made most magnetic metals' net moments too large, a few by over half. A weak moment can be several times too large, and even a large one may not be real."], "caution": "Some of these results are doubtful; see the notes after them.", "values": {"magnetic_order": "ferromagnetic", "kind_of_order_is_decided_in_this_method": false, "net_moment_μB_per_formula_unit": 4.39, "magnetisation_T": 0.29, "site_moments_μB": {"Mo": 0.42, "Ni": 1.19, "Pt1": 0.09, "Pt2": [0.29, 0.25], "Pt3": 0.25, "Pt4": 0.13}, "spin_polarisation_at_fermi_level_percent": -20, "with_spin_orbit": {"sizes_of_spin_moments_μB": {"Mo": 0.47, "Ni": 1.15, "Pt": {"from": 0.09, "to": 0.25}}, "net_spin_moment_μB_per_formula_unit": 4.29}, "without_it_on_the_same_k_points": {"sizes_of_spin_moments_μB": {"Mo": 0.44, "Ni": 1.19, "Pt": {"from": 0.1, "to": 0.25}}, "net_spin_moment_μB_per_formula_unit": 4.35}, "list_of_orders_from_another_structure_or_filling": [{"order": "spins opposed in none of the Ni–Ni pairs at 3.70 Å, half at 3.89 Å and half at 5.50 Å (no moment on Mo)", "energy_meV_per_magnetic_atom": -20}, {"order": "parallel spins (0.2 μB on Mo)", "energy_meV_per_magnetic_atom": -1.5}, {"order": "parallel spins", "energy_meV_per_magnetic_atom": 0}, {"order": "spins opposed in all of the Ni–Ni pairs at 3.70 Å, all at 3.89 Å, none of the Mo–Ni pairs at 3.96 Å and none of the Ni–Ni pairs at 5.50 Å", "energy_meV_per_magnetic_atom": 18.9}]}, "structure": {"cell": {"a": 3.889, "c": 11.646}, "sites": [["Mo", "1a", 0, 0, 0], ["Ni", "2g", 0, 0, 0.3397], ["Pt", "1c", 0.5, 0.5, 0], ["Pt", "2e", 0, 0.5, 0.5], ["Pt", "2h", 0.5, 0.5, 0.3345], ["Pt", "4i", 0, 0.5, 0.1672]], "relaxed_in": "r²SCAN", "starting_structure": "a calculated one from the Alexandria database"}, "ground_state": {"method": "r²SCAN", "program": "dft", "energy_above_hull_meV_per_atom": 30}, "notes_on_the_results": {"notes": ["Opposed spins lay about as low or lower in the rougher runs, and that order may not have been relaxed in the structure by which parallel spins then gained, so the kind of order isn't decided.", "By their coarse meshes of k-points, the list's energies can be several meV off.", "The runs in the list of orders had another structure, spin state or filling of the orbitals than the ground state, so their energies don't measure the coupling of its spins.", "The polarisation is averaged over about 0.1 eV, and is negative since it favours the minority spin.", "This is the lowest state found from 15 collinear starts. The list's distances and energies, per Ni, are from rougher runs with fewer k-points, on the structure to which parallel spins first relaxed. With the two compared states relaxed and with the full k-points, the best other state (spins opposed in none of the Ni–Ni pairs at 3.70 Å, half at 3.89 Å, half of Mo–Ni at 3.96 Å and half of Ni–Ni at 5.50 Å) lies 7.2 meV per Ni higher. The list leaves out further states, from +18.3 up.", "Parallel spins gain 37 meV per Ni by a distortion that changes the crystal's symmetry, to which an opposed order led, and the comparison allows for that.", "A distortion to a lower symmetry shifts atoms by up to 0.03 Å, which is averaged out in the structure that is given."]}}